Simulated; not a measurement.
{"formula": "Yb2Ti2O7", "space_group": "Fd-3m", "property": "relaxed structure and ground state", "method": {"name": "r²SCAN+D4", "program": "dft", "in_general": "The crystal is relaxed with density functional theory in a plane-wave PAW code, using r²SCAN+D4, with spin. That is r²SCAN, a meta-GGA functional, with the D4 correction for dispersion forces. DFT starts from a learned potential's guess (PET-MAD or PET-OMat) where that lies near the starting structure, and from the starting structure too where the guess goes far. A few collinear magnetic orders are tried wherever a moment survives, and the relaxation keeps the starting symmetry unless such an order lowers it. All this is at 0 K, for perfectly ordered crystals, without zero-point energy, spin–orbit coupling or a Hubbard U. D4 adds an attraction between pairs of atoms, whose strength goes by their elements, their numbers of neighbours and their estimated charges, and a term for triples. For many elements the pairs' strength can change abruptly with the number of neighbours, which put steps of up to 40 meV per atom in the energies of their measured crystals as we scaled the cells. Such steps turned up with Be, Na, Mg, K, Ca, Cr, Mn, Fe, Co, Ni, Rb, Sr, Tc, Ru, Pd, In, Sn, Cs, Ba, Eu, Re, Os, Tl and Pb, though seldom with some of them. Smaller ones, of up to about 7 meV per atom, also turned up with some of the other elements, most often Mo and W.", "caveats": ["r²SCAN binds trivalent Yb too weakly, by about 0.6 eV for each Yb atom beyond its usual error, and divalent YbCl₂ by 0.4, in our tests against measurement. It also puts Yb's filled 4f levels too high, which narrows the gap of a compound of divalent Yb or closes it."]}, "notes": ["r²SCAN binds trivalent Yb too weakly, by about 0.6 eV for each Yb atom beyond its usual error, and divalent YbCl₂ by 0.4, in our tests against measurement. It also puts Yb's filled 4f levels too high, which narrows the gap of a compound of divalent Yb or closes it."], "caution": "Some of these results are doubtful; see the notes after them.", "values": {"volume_Å3_per_atom": 11.34, "density_g_per_cm3": 7.37, "formation_energy_eV_per_atom": -3.505, "band_gap_eV": 0.68, "least_direct_gap_eV": 0.68, "magnetic_order": "ferromagnetic", "net_spin_moment_μB_per_formula_unit": 2.0, "largest_atomic_spin_moment_μB": 0.9}, "structure": {"origin_choice": 2, "cell": {"a": 9.993}, "sites": [["Yb", "16c", 0, 0, 0], ["Ti", "16d", 0.5, 0.5, 0.5], ["O", "8a", 0.125, 0.125, 0.125], ["O", "48f", 0.4184, 0.125, 0.125]], "relaxed_in": "r²SCAN+D4", "starting_structure": "a measured one from the Crystallography Open Database", "before_relaxation": {"space_group": "Fd-3m", "origin_choice": 2, "cell": {"a": 10.034}, "sites": [["Yb", "16c", 0, 0, 0], ["Ti", "16d", 0.5, 0.5, 0.5], ["O", "8a", 0.125, 0.125, 0.125], ["O", "48f", 0.419, 0.125, 0.125]]}}, "measured": ["Measured at 293 K: a = 10.034 Å (Uno et al., Journal of the Ceramic Society of Japan 126, 341, 2018; COD 1549366). The relaxed volume is 1.2% smaller. In the measured cell, the relaxed fractional coordinates put every atom within 0.01 Å of its measured place."], "notes_on_the_results": {"notes": ["Relaxed Yb₂Ti₂O₇: space group Fd-3m, 22 atoms in the primitive cell, 11.34 Å³ per atom, 7.37 g/cm³", "Neighbours: Yb has 8 O (2 at 2.16 and 6 at 2.44 Å, the nearest two 180° apart). Ti has 6 O at 1.95 Å [TiO₆ octahedron, angles 83 to 97°]. O1 has 4 Yb at 2.16 Å. O2 has 2 Ti at 1.95 Å (130° apart) and 2 Yb at 2.44 Å. The shortest Yb–Yb distance is 3.53 Å, Yb–Ti 3.53 Å and Ti–Ti 3.53 Å.", "Formation energy: −3.505 eV per atom, from fcc Yb (space group Fm-3m), ω-Ti (space group P6/mmm; r²SCAN+D4 puts this form 18 meV per atom lower than hcp Ti) and O₂ molecules.", "Magnetism: undecided, since the lowest states are too close to rank with confidence. One has opposed spins and no net moment, and the results here are for another, which is ferromagnetic, with a net moment of 2.00 μB per formula unit (μ₀M = 0.187 T). The moments within atomic spheres, whose radii are about 0.4 of each atom's shortest bond and so grow with it, are Yb 0.90, O1 0.06 μB.", "This is the lowest state found from six collinear starts. On the structure relaxed from parallel spins, rougher runs with fewer k-points give the states these energies in meV per Yb, by the share of Yb–Yb pairs that are opposed: parallel, 0; 1/3 at 3.53 Å and 2/3 at 6.12 Å, +0.7; half at 3.53 Å and half at 6.12 Å, +1.1; 2/3 at 3.53 Å and 1/3 at 6.12 Å, +1.3. With the full k-points, and relaxed only where that promised a gain, the best other state lies 0.7 meV per Yb higher. The gap depends on the order: in r²SCAN+D4 and on the same k-points, the other state, with opposed spins and no net moment, has a gap that is 0.08 eV wider. In the rougher runs, an opposed order at +1.3 meV per Yb has a gap in r²SCAN+D4 that is 0.13 eV wider than parallel spins'. The list leaves out further states, from +1.4 up.", "Band gap (r²SCAN+D4): 0.68 eV, direct, at Γ. Both edges belong to the minority spin."]}, "run_times": {"this_calculation": ["r²SCAN+D4 single point, 6 runs (22 atoms): from 7 s (4×4×4 k-mesh, light settings) to 56 s (6×6×6 k-mesh, spin-polarised) on 4 vCPUs (AMD EPYC), summing to 3.1 min.", "r²SCAN+D4 single point, 4 runs (spin-polarised): from 41 s (22 atoms, 6×6×6 k-mesh) to 2.4 min (44 atoms, 108 k-points) on 16 vCPUs, summing to 4.9 min.", "r²SCAN+D4 relaxation (22 atoms, 4×4×4 k-mesh, spin-polarised, 6 steps): 24 s on 16 vCPUs (AMD EPYC).", "r²SCAN+D4 single point with band energies, 2 runs (22 atoms, 6×6×6 k-mesh, spin-polarised): 15 s (bands at 2 k-points) and 20 s (bands at 29 k-points) on 16 vCPUs (AMD EPYC).", "Together these used 1.8 vCPU-hours."]}}